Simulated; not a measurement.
{"formula": "CaMg2CrN4", "space_group": "Pmn2_1", "property": "infrared spectrum", "method": {"name": "r²SCAN, from the harmonic vibrations at Γ and the Born charges", "program": "dft", "known_error": "In our tests of r²SCAN on 200 measured infrared and Raman lines of 41 crystals, half of the frequencies were within 1.6% and nine in ten within 7%, soft ones worst, but no intensity was compared with a measurement."}, "notes": ["By symmetry, the optical modes are 10A2, seen in Raman spectra alone; and 13A1 + 9B1 + 13B2, seen in both Raman and infrared spectra.", "Only a few kinds of bond are examined in naming a mode's motion, so it may also stretch others.", "The lines are at their harmonic, transverse frequencies. Stability away from Γ wasn't calculated. Intensities are areas, averaged over directions and for a mole of the formula as it's written. A relative one has the largest as 100, and is null where symmetry forbids the line. Brackets give the direction of the field that is absorbed. Only the main shares of the kinetic energy are given.", "The remaining notes are on the crystal's structure and ground state.", "The gap in r²SCAN is typically 20 to 30% too narrow, by our tests."], "caution": "Some of these results are doubtful; see the notes after them.", "values": {"infrared_active_lines": 35, "strongest_line_cm-1": 754, "its_intensity_km_per_mol": 2419, "total_intensity_km_per_mol": 8956, "highest_polar_longitudinal_frequency_cm-1": 907, "lines": [{"frequency_cm-1": 129, "symmetry": "A2", "relative_intensity": null, "raman_active": true, "kinetic_energy": "Ca 52%, N 31%"}, {"frequency_cm-1": 154, "symmetry": "A1 (∥ c)", "relative_intensity": 0, "raman_active": true, "kinetic_energy": "Ca 61%, N 21%, Mg 18%"}, {"frequency_cm-1": 161, "symmetry": "A2", "relative_intensity": null, "raman_active": true, "kinetic_energy": "Mg 63%, N 36%"}, {"frequency_cm-1": 171, "symmetry": "B2 (∥ b)", "relative_intensity": 0, "raman_active": true, "kinetic_energy": "Ca 89%"}, {"frequency_cm-1": 204, "symmetry": "A1 (∥ c)", "relative_intensity": 5, "raman_active": true, "kinetic_energy": "Ca 43%, Cr 29%, N 22%"}, {"frequency_cm-1": 209, "symmetry": "B2 (∥ b)", "relative_intensity": 0, "raman_active": true, "kinetic_energy": "Cr 45%, N 32%", "motion": "shifts CrN₄ groups"}, {"frequency_cm-1": 209, "symmetry": "B1 (∥ a)", "relative_intensity": 0, "raman_active": true, "kinetic_energy": "Ca 38%, Mg 31%, N 29%"}, {"frequency_cm-1": 226, "symmetry": "A1 (∥ c)", "relative_intensity": 5, "raman_active": true, "kinetic_energy": "Ca 37%, Cr 29%, N 21%"}, {"frequency_cm-1": 246, "symmetry": "B2 (∥ b)", "relative_intensity": 0, "raman_active": true, "kinetic_energy": "N 46%, Ca 34%"}, {"frequency_cm-1": 247, "symmetry": "A2", "relative_intensity": null, "raman_active": true, "kinetic_energy": "Mg 83%"}, {"frequency_cm-1": 267, "symmetry": "B1 (∥ a)", "relative_intensity": 0, "raman_active": true, "kinetic_energy": "Mg 73%"}, {"frequency_cm-1": 285, "symmetry": "B2 (∥ b)", "relative_intensity": 9, "raman_active": true, "kinetic_energy": "Mg 31%, N 31%, Ca 25%"}, {"frequency_cm-1": 286, "symmetry": "A2", "relative_intensity": null, "raman_active": true, "kinetic_energy": "Cr 38%, N 25%, Mg 22%", "motion": "shifts CrN₄ groups"}, {"frequency_cm-1": 305, "symmetry": "A1 (∥ c)", "relative_intensity": 5, "raman_active": true, "kinetic_energy": "Mg 57%, N 19%"}, {"frequency_cm-1": 317, "symmetry": "A2", "relative_intensity": null, "raman_active": true, "kinetic_energy": "Mg 68%"}, {"frequency_cm-1": 317, "symmetry": "B1 (∥ a)", "relative_intensity": 1, "raman_active": true, "kinetic_energy": "Mg 88%"}, {"frequency_cm-1": 324, "symmetry": "B1 (∥ a)", "relative_intensity": 28, "raman_active": true, "kinetic_energy": "Cr 28%, N 27%, Mg 23%"}, {"frequency_cm-1": 339, "symmetry": "A1 (∥ c)", "relative_intensity": 21, "raman_active": true, "kinetic_energy": "Mg 47%, N 23%, Ca 20%"}, {"frequency_cm-1": 355, "symmetry": "A1 (∥ c)", "relative_intensity": 3, "raman_active": true, "kinetic_energy": "Mg 62%, N 29%"}, {"frequency_cm-1": 365, "symmetry": "B2 (∥ b)", "relative_intensity": 11, "raman_active": true, "kinetic_energy": "Mg 72%, N 16%", "motion": "stretches Mg–N"}, {"frequency_cm-1": 384, "symmetry": "B2 (∥ b)", "relative_intensity": 5, "raman_active": true, "kinetic_energy": "Mg 80%"}, {"frequency_cm-1": 385, "symmetry": "A2", "relative_intensity": null, "raman_active": true, "kinetic_energy": "N 73%, Ca 20%", "motion": "turns CrN₄ groups"}, {"frequency_cm-1": 390, "symmetry": "B2 (∥ b)", "relative_intensity": 4, "raman_active": true, "kinetic_energy": "Mg 48%, N 35%", "motion": "stretches Mg–N"}, {"frequency_cm-1": 396, "symmetry": "A1 (∥ c)", "relative_intensity": 0, "raman_active": true, "kinetic_energy": "Mg 48%, N 40%", "motion": "stretches Mg–N"}, {"frequency_cm-1": 418, "symmetry": "B1 (∥ a)", "relative_intensity": 2, "raman_active": true, "kinetic_energy": "N 61%, Mg 29%", "motion": "turns CrN₄ groups"}, {"frequency_cm-1": 454, "symmetry": "B1 (∥ a)", "relative_intensity": 0, "raman_active": true, "kinetic_energy": "N 96%", "motion": "turns CrN₄ groups"}, {"frequency_cm-1": 459, "symmetry": "A2", "relative_intensity": null, "raman_active": true, "kinetic_energy": "N 63%, Mg 34%", "motion": "turns CrN₄ groups"}, {"frequency_cm-1": 465, "symmetry": "A1 (∥ c)", "relative_intensity": 0, "raman_active": true, "kinetic_energy": "N 84%", "motion": "bends CrN₄ groups"}, {"frequency_cm-1": 475, "symmetry": "B2 (∥ b)", "relative_intensity": 0, "raman_active": true, "kinetic_energy": "N 85%", "motion": "bends CrN₄ groups"}, {"frequency_cm-1": 492, "symmetry": "A1 (∥ c)", "relative_intensity": 2, "raman_active": true, "kinetic_energy": "N 83%", "motion": "bends CrN₄ groups"}, {"frequency_cm-1": 515, "symmetry": "B2 (∥ b)", "relative_intensity": 6, "raman_active": true, "kinetic_energy": "N 84%", "motion": "bends CrN₄ groups"}, {"frequency_cm-1": 527, "symmetry": "B1 (∥ a)", "relative_intensity": 0, "raman_active": true, "kinetic_energy": "N 82%, Mg 16%", "motion": "bends CrN₄ groups"}, {"frequency_cm-1": 541, "symmetry": "A2", "relative_intensity": null, "raman_active": true, "kinetic_energy": "N 88%", "motion": "bends CrN₄ groups"}, {"frequency_cm-1": 546, "symmetry": "A1 (∥ c)", "relative_intensity": 3, "raman_active": true, "kinetic_energy": "N 89%", "motion": "bends CrN₄ groups"}, {"frequency_cm-1": 546, "symmetry": "B2 (∥ b)", "relative_intensity": 14, "raman_active": true, "kinetic_energy": "N 83%", "motion": "bends CrN₄ groups"}, {"frequency_cm-1": 580, "symmetry": "A2", "relative_intensity": null, "raman_active": true, "kinetic_energy": "N 86%", "motion": "bends CrN₄ groups"}, {"frequency_cm-1": 587, "symmetry": "B1 (∥ a)", "relative_intensity": 3, "raman_active": true, "kinetic_energy": "N 85%", "motion": "bends CrN₄ groups"}, {"frequency_cm-1": 693, "symmetry": "A1 (∥ c)", "relative_intensity": 0, "raman_active": true, "kinetic_energy": "N 71%, Cr 29%", "motion": "stretches Cr–N antisymmetrically"}, {"frequency_cm-1": 740, "symmetry": "A1 (∥ c)", "relative_intensity": 83, "raman_active": true, "kinetic_energy": "N 71%, Cr 29%", "motion": "stretches Cr–N antisymmetrically"}, {"frequency_cm-1": 742, "symmetry": "B2 (∥ b)", "relative_intensity": 51, "raman_active": true, "kinetic_energy": "N 76%, Cr 24%", "motion": "stretches Cr–N antisymmetrically"}, {"frequency_cm-1": 754, "symmetry": "B1 (∥ a)", "relative_intensity": 100, "raman_active": true, "kinetic_energy": "N 69%, Cr 31%", "motion": "stretches Cr–N antisymmetrically"}, {"frequency_cm-1": 793, "symmetry": "B2 (∥ b)", "relative_intensity": 2, "raman_active": true, "kinetic_energy": "N 76%, Cr 24%", "motion": "stretches Cr–N antisymmetrically"}, {"frequency_cm-1": 827, "symmetry": "A2", "relative_intensity": null, "raman_active": true, "kinetic_energy": "N 74%, Cr 26%", "motion": "stretches Cr–N antisymmetrically"}, {"frequency_cm-1": 884, "symmetry": "A1 (∥ c)", "relative_intensity": 0, "raman_active": true, "kinetic_energy": "N 99%", "motion": "stretches Cr–N symmetrically"}, {"frequency_cm-1": 891, "symmetry": "B2 (∥ b)", "relative_intensity": 5, "raman_active": true, "kinetic_energy": "N 95%", "motion": "stretches Cr–N symmetrically"}]}, "structure": {"cell": {"a": 7.018, "b": 5.681, "c": 5.235}, "sites": [["Ca", "2a", 0, 0.1529, 0], ["Mg", "4b", 0.2442, 0.3312, 0.4818], ["Cr", "2a", 0, 0.8096, 0.4691], ["N", "2a", 0, 0.1183, 0.5249], ["N", "2a", 0, 0.7686, 0.1426], ["N", "4b", 0.202, 0.6775, 0.5906]], "relaxed_in": "r²SCAN", "starting_structure": "a calculated one from the Alexandria database"}, "ground_state": {"method": "r²SCAN", "program": "dft", "energy_above_hull_meV_per_atom": 24, "magnetic_order": "none"}, "notes_on_the_results": {"notes": ["The second strongest line, at 740 cm⁻¹, is 83% as strong as the strongest, so a small error could make them change places.", "The Born charges, as means over directions and each element's atoms, are 2.40 for Ca, 2.18 for Mg, 3.03 for Cr and −2.45 for N. A line's dipole needn't follow from the mean Born charges, since their principal values run from 1.82 to 2.85 for Ca and from −4.71 to −1.18 for N."]}, "run_times": {"this_property": ["r²SCAN DFPT Γ-point phonons, permittivity and Born charges with their ground state (16 atoms, 72 k-points, further k-points of its own for the field's response): 62 s on 16 vCPUs (Intel Xeon)."]}}